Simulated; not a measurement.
{"formula": "ZnGeAs2", "space_group": "I-42d", "property": "sound speeds, the Debye temperature, and rough estimates of the thermal conductivity", "method": {"name": "Christoffel's equation for sound, starting from the crystal as relaxed in r²SCAN+D3", "program": "dft", "run_in": "r²SCAN+D3", "by_quantity": ["Debye temperature, longitudinal speed of sound, transverse speed of sound: r²SCAN+D3, from the elastic constants"], "in_general": "The elastic constants, from strained cells in the ground state's own method, give the speeds and the Debye temperature. Cahill's model gives the conductivity of a glass, and Slack's formula a rough one for the crystal, with no scattering calculated and the anharmonicity guessed from Poisson's ratio. In our test on 51 measured crystals, with r²SCAN's elastic constants, Slack's was typically off by a factor of 2.6, either way. The ground state's own program gives the stresses. Our own scripts fit the elastic constants to them, and apply the published formulas."}, "structure": {"cell": {"a": 5.643, "c": 11.138}, "sites": [["Zn", "4a", 0, 0, 0], ["Ge", "4b", 0, 0, 0.5], ["As", "8d", 0.2507, 0.25, 0.125]], "relaxed_in": "r²SCAN+D3", "starting_structure": "a measured one from the Crystallography Open Database"}, "values": {"longitudinal_sound_speed_of_a_polycrystal_in_km/s": 4.96, "shear_sound_speed_of_a_polycrystal_in_km/s": 2.88, "Debye_mean_of_the_sound_speeds_in_km/s": 3.17, "highest_sound_speed_in_any_direction_in_km/s": 5.28, "lowest_sound_speed_in_any_direction_in_km/s": 2.36, "acoustic_impedance_of_a_polycrystal_in_MRayl": 26.7, "Debye_temperature_from_the_elastic_constants_in_K": 336, "least_lattice_thermal_conductivity_at_300_K_by_Cahill's_model_in_W/(m_K)": 0.7, "lattice_thermal_conductivity_at_300_K_by_Slack's_formula_in_W/(m_K)": 9.5}, "notes_on_the_results": {"notes": ["Sound, from the elastic constants by the DFT code's r²SCAN+D3: in a polycrystal 4.96 km/s lengthwise and 2.88 in shear, from a bulk modulus of 72.8 GPa, a shear modulus of 44.8 GPa and a density of 5.39 g/cm³. Its acoustic impedance is 26.7 MRayl.", "The three waves' speeds in km/s are 4.59, 3.30 and 3.26 along a; 4.57, 3.30 and 3.30 along c. Over all directions they range from 2.36 to 5.28.", "Debye temperature: 336 K, from a mean speed of 3.17 km/s, which is over the single crystal's directions and weights the slowest waves most.", "Cahill's model gives 0.70 W/(m K) at 300 K for the conductivity that its lattice would have as a glass, which is roughly the least that it could have.", "Slack's formula gives 9.5 W/(m K) at 300 K, for 8 atoms in the primitive cell and a Grüneisen parameter of 1.47, which is only guessed from Poisson's ratio, 0.24. No scattering of phonons was calculated."]}, "run_times": {"this_calculation": ["r²SCAN+D3 relaxation in a fixed cell for the elastic constants, 4 runs (8 atoms, 288 k-points): from 26 s (4 steps) to 2.6 min (5 steps) on 16 vCPUs (Intel Xeon), summing to 4.6 min."]}}